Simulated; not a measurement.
{"formula": "Ba2Sc2P2O", "space_group": "I4/mmm", "property": "magnetic moments under pressure", "method": {"name": "r²SCAN+rVV10, from cells of slightly less and more volume with the shape and atoms relaxed, at 0 K", "program": "dft", "known_error": "In our tests of r²SCAN on three strongly magnetic metals, the net moment's fall with pressure was within 12% of the measured one in two of them, but three times too small in YFe₂, and in 29 crystals whose d ln m/d ln V was 1 or more, another meta-GGA found no magnetic order in half, and typically differed by a factor of two in the rest."}, "notes": ["Its molecules, chains or layers are only weakly bound to one another, so the modulus, and any slope per GPa, is rough."], "caution": "Some of these results are doubtful; see the notes after them.", "values": {"log_moment_slope_with_log_volume": null, "hydrostatic_bulk_modulus_GPa": 26.3}, "structure": {"cell": {"a": 4.224, "c": 20.972}, "sites": [["Ba", "4e", 0, 0, 0.1524], ["Sc", "4c", 0, 0.5, 0], ["P", "4e", 0, 0, 0.4143], ["O", "2a", 0, 0, 0]], "relaxed_in": "r²SCAN+rVV10", "starting_structure": "a guess, made by putting other elements into another crystal's structure, and relaxing or resizing it with learned potentials"}, "ground_state": {"method": "r²SCAN+rVV10", "program": "dft", "energy_above_hull_meV_per_atom": 0, "magnetic_order": "ferromagnetic", "kind_of_order_is_decided_in_this_method": false}, "notes_on_the_results": {"notes": ["With 2% less and more volume (steps of 0.02 in ln V), and the shape and atoms relaxed, in the same magnetic order, the pressure changes by +0.57 and −0.48 GPa, which is a bulk modulus of 26.3 GPa. Each 1% of volume changes a by 0.11% and c by 0.77%.", "The integral of the spin density's size, which is 0.13 μB per atom, changes by +4.99% when squeezed and by −2.14% when stretched. Those make no single slope, as where the spin state changes. The squeezed side alone gives a d ln m/d ln V of −2.50 and the stretched side −1.07, and neither counts as a result.", "The remaining notes are on the crystal's structure and ground state.", "The crystal's relaxation moved far from the starting structure.", "The magnetic order is undecided, since no order with opposed spins was tried. DFT often gives a metal weak moments that the real one lacks, so this one's may not be real."]}, "run_times": {"this_property": ["r²SCAN+rVV10 relaxation in a fixed cell, 6 runs (7 atoms, 576 k-points, spin-polarised): from 19 s (1 step) to 59 s (3 steps) on 16 vCPUs (AMD EPYC), summing to 3.1 min."]}}